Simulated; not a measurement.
{"formula": "VCoRhIr", "space_group": "Pmmm", "property": "relaxed structure and formation energy", "method": {"name": "r²SCAN", "program": "dft", "known_error": "On magnetic metals in our tests, it missed measured formation enthalpies by 0.08 eV per atom and volumes by 2% on average. Its competing phases and elements may have used any of our builds. Put on one zero, their energies agreed within 0.13 meV per atom in nine of ten, but about one magnetic run in fifty ended in another state."}, "notes": ["A learned potential took the relaxation's first steps, and DFT finished it. No distortion of lower symmetry was looked for, except any that an order of spins or orbitals brings, so the crystal may be unstable against one.", "The values with spin–orbit coupling rest on a further run, with no atom moved and the spins started along c. All the others leave it out.", "The hull is built from a list of measured and predicted phases of these elements, in the same method. Most of those were relaxed by a learned potential and then loosely by DFT, which in a few left the potential's cell as it was.", "In our tests the cohesive energies of 22 transition metals missed by 0.4 eV per atom on average, and a compound carries its elements' errors in proportion.", "The states at the Fermi level are averaged over about 0.1 eV.", "Our list of phases has no other structure of this formula, so none was compared.", "r²SCAN puts the magnetic metals Cr, Fe and Co too low in energy beside many of their compounds, so one that has been made can seem unstable, most of all where that element is among its competing phases. In our tests, the formation energies of CoSb, Co₂P, Zr₂Co, HfCo₂, FeGe, FeSi and Cr₃Si lay about 0.1 to 0.2 eV per atom above measured ones, but those of Pt's alloys with Cr or Fe (CrPt₃, FePt, FePt₃ and Fe₃Pt) lay about as far below.", "r²SCAN can give a metal moments that are too large, or that the real one lacks, and can choose the wrong order."], "values": {"formation_energy_eV_per_atom": -0.341, "energy_above_hull_meV_per_atom": 44, "cohesive_energy_eV_per_atom": 5.83, "band_gap_eV": 0.0, "states_at_fermi_level_per_eV_per_atom": 0.66, "unenhanced_sommerfeld_coefficient_mJ_per_K2_per_mol_of_atoms": 1.55, "density_g_per_cm3": 13.07, "volume_Å3_per_atom": 12.86, "magnetic_order": "antiferromagnetic", "kind_of_order_is_decided_in_this_method": true, "net_moment_μB_per_formula_unit": 0.0, "formation_energy_with_spin_orbit_eV_per_atom": -0.342, "band_gap_with_spin_orbit_eV": 0.0, "states_at_fermi_level_with_spin_orbit_per_eV_per_atom": 0.66, "dimensions_of_bonding": 3, "is_polar": false, "nearest_neighbours_Å": {"Co–Ir": 2.61, "V–Rh": 2.61}, "neighbours": {"V": "4 Rh at 2.61 Å, 4 Ir at 2.61 Å and 4 Co at 2.68 Å [cuboctahedron]", "Co": "4 Ir at 2.61 Å, 4 Rh at 2.61 Å and 4 V at 2.68 Å [cuboctahedron]", "Rh": "4 V at 2.61 Å, 4 Co at 2.61 Å and 4 Ir at 2.68 Å [cuboctahedron]", "Ir": "4 Co at 2.61 Å, 4 V at 2.61 Å and 4 Rh at 2.68 Å [cuboctahedron]"}, "shortest_distances_of_other_pairs_Å": {"V–V": 3.59, "Co–Co": 3.59, "Rh–Rh": 3.59, "Ir–Ir": 3.59}, "lowest_mixture_of_other_formulas": [{"formula": "VRh3", "space_group": "P6_3/mmc", "share_of_atoms": 0.333, "formation_energy_eV_per_atom": -0.424, "structure_is_from": "the Materials Project"}, {"formula": "VIr", "space_group": "Cmmm", "share_of_atoms": 0.25, "formation_energy_eV_per_atom": -0.605, "structure_is_from": "the Materials Project"}, {"formula": "Co", "share_of_atoms": 0.25}, {"formula": "VIr3", "space_group": "P6_3/mmc", "share_of_atoms": 0.167, "formation_energy_eV_per_atom": -0.554, "structure_is_from": "the Materials Project"}], "energy_above_that_mixture_meV_per_atom": 44}, "structure": {"cell": {"a": 3.592, "b": 3.787, "c": 3.783}, "sites": [["V", "1a", 0, 0, 0], ["Co", "1g", 0, 0.5, 0.5], ["Rh", "1d", 0.5, 0, 0.5], ["Ir", "1f", 0.5, 0.5, 0]], "relaxed_in": "r²SCAN", "before_relaxation": {"source": "a calculated one from the Alexandria database", "space_group": "Pmmm", "cell": {"a": 3.647, "b": 3.769, "c": 3.788}, "sites": [["V", "1a", 0, 0, 0], ["Co", "1g", 0, 0.5, 0.5], ["Rh", "1d", 0.5, 0, 0.5], ["Ir", "1f", 0.5, 0.5, 0]]}}, "notes_on_the_results": {"notes": ["The formation energy is relative to bcc V, ferromagnetic fcc Co (lower in r²SCAN than its usual form), fcc Rh and fcc Ir.", "The VRh₃ in the mixture lies 9 meV per atom below a measured form, which is in space group Pm-3m (COD 1523066).", "The VIr₃ in the mixture lies 19 meV per atom below a measured form, which is in space group Pm-3m (COD 1538096)."]}, "run_times": {"relaxation_and_ground_state": ["The learned potential PET-OMat, first guess at the structure, which DFT may not use (4 atoms): 12 s on 4 vCPUs (AMD EPYC).", "r²SCAN single point, 2 runs (4 atoms, spin-polarised): 8 s (200 k-points) and 16 s (588 k-points, light settings) on 4 vCPUs (AMD EPYC).", "r²SCAN relaxation, 5 runs (spin-polarised): from 9 s (4 atoms, 686 k-points, 5 steps) to 37 s (16 atoms, 440 k-points, 4 steps) on 16 vCPUs (AMD EPYC), summing to 1.9 min.", "r²SCAN single point, 17 runs (light settings): from 5 s (4 atoms, 640 k-points, spin-polarised) to 30 s (8 atoms, 320 k-points, spin-polarised) on 4 vCPUs, summing to 3.8 min.", "r²SCAN single point, 5 runs (spin-polarised): from 13 s (8 atoms, 900 k-points) to 26 s (16 atoms, 440 k-points) on 16 vCPUs, summing to 85 s.", "r²SCAN single point with band energies (8 atoms, 900 k-points, bands at 317 k-points, spin-polarised): 19 s on 16 vCPUs (AMD EPYC).", "r²SCAN single point with density of states (8 atoms, 216 k-points, 1,728-point k-mesh for the density of states, spin-polarised): 15 s on 16 vCPUs (AMD EPYC).", "r²SCAN+SOC single point with density of states (8 atoms, 216 k-points, 1,728-point k-mesh for the density of states): 49 s on 16 vCPUs (AMD EPYC).", "Together these used 92 vCPU-minutes."]}}